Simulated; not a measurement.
{"formula": "FeRh5Pt6", "space_group": "Immm", "property": "electric field gradients and quadrupole couplings", "method": {"name": "r²SCAN", "program": "dft", "known_error": "These runs use the DFT code's usual PAW data, as the ground state did."}, "notes": ["The gradients are for atoms at rest. Vzz is the tensor's principal value of largest size. A site's number counts its element's sites in the structure's order.", "Spin–orbit coupling is left out, which can move the gradients at and beside Pt. In our tests it moved some heavy elements' by next to nothing, and Bi's in Bi₂Se₃ by over half.", "The gradients are those of the magnetic state, whose order, uneven filling of the orbitals or slight distortion can give a site a gradient or an asymmetry that the structure's symmetry forbids. Where it makes a site's atoms differ, the largest is given.", "The remaining notes are on the crystal's structure and ground state.", "r²SCAN puts the magnetic metals Cr, Fe and Co too low in energy beside many of their compounds, so one that has been made can seem unstable, most of all where that element is among its competing phases.", "r²SCAN can give a metal moments that are too large, or that the real one lacks, and can choose the wrong order."], "caution": "Some of these results are doubtful; see the notes after them.", "structure": {"cell": {"a": 3.857, "b": 7.766, "c": 11.574}, "sites": [["Fe", "2a", 0, 0, 0], ["Rh", "2d", 0.5, 0, 0.5], ["Rh", "4i", 0, 0, 0.3365], ["Rh", "4j", 0.5, 0, 0.1635], ["Pt", "4h", 0, 0.2543, 0.5], ["Pt", "8l", 0, 0.2467, 0.1666]], "relaxed_in": "r²SCAN", "starting_structure": "a calculated one from the Alexandria database"}, "values": {"sites": {"Fe": {"Vzz_1e21_V_per_m2": 1.19, "asymmetry": 0.27}, "Rh1": {"Vzz_1e21_V_per_m2": -2.07, "asymmetry": 0.85}, "Rh2": {"Vzz_1e21_V_per_m2": null}, "Rh3": {"Vzz_1e21_V_per_m2": -1.03, "asymmetry": 0.27}, "Pt1": {"Vzz_1e21_V_per_m2": -1.29, "asymmetry": 0.98}, "Pt2": {"Vzz_1e21_V_per_m2": -1.23, "asymmetry": 0.72, "Vzz_axis": "along a"}}}, "ground_state": {"method": "r²SCAN", "program": "dft", "energy_above_hull_meV_per_atom": 23, "magnetic_order": "antiferromagnetic"}, "notes_on_the_results": {"notes": ["In 10²¹ V/m², Vzz comes out as −0.22 (asymmetry 0.23) at Rh2. That isn't given as a value, since it changes much with the k-points.", "At Pt1, a coarser mesh of k-points changes the gradient by 20%.", "At Pt2, a coarser mesh of k-points changes the gradient by 16%.", "By Löwdin's projections in the DFT code, Pt1's d orbitals hold 8.89 electrons, and dxy + dx²−y² − (dxz + dyz)/2 − dz² is +0.06, with z along the axis of Vzz; Pt2's d orbitals hold 8.89 electrons, and dxy + dx²−y² − (dxz + dyz)/2 − dz² is +0.04, with z along the axis of Vzz. These counts move charge from anions to cations, so they compare only between sites with like neighbours, and to about 0.03 electron. A positive imbalance makes Vzz more positive, but uneven p orbitals, which aren't counted, often outweigh it.", "The gradient at Pt1 and Pt2 is what is left of large parts that cancel.", "At Fe, Rh1 and Rh3, a coarser mesh of k-points may change the gradient by up to a quarter, or by 0.04 × 10²¹ V/m² where it is small.", "We haven't compared a gradient at Pt1 and Pt2 with measurement, so the known error doesn't cover it.", "Where the asymmetry is near 1, Vzz's sign and axis say little."]}, "run_times": {"this_property": ["r²SCAN single point with electric field gradients (24 atoms, 528 k-points, spin-polarised): 4.1 min on 16 vCPUs (Intel Xeon).", "r²SCAN single point with electric field gradients on a coarser k-mesh as a check (24 atoms, 270 k-points, spin-polarised): 3.6 min on 16 vCPUs (Intel Xeon).", "r²SCAN single point (24 atoms, 270 k-points, spin-polarised): 93 s on 16 vCPUs (Intel Xeon).", "Together these used 2.5 vCPU-hours."]}}